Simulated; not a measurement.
{"formula": "Cs2K2RuO4", "space_group": "C2/m", "property": "phonon spectrum", "method": {"name": "harmonic phonons by finite displacements in r²SCAN", "program": "The DFT code for the forces and phonopy 4.13 for the interpolation, with our own scripts for the force constants and sums", "known_error": "In our tests of r²SCAN on magnetic insulators, mostly with a U, the highest optical frequency at Γ, without any longitudinal shift, was typically 1% from the measured one and at worst 35% (17 crystals), and the entropy, which lacks the spins' part, up to 22% too low (4)."}, "notes": ["The force constants are from frozen waves at 8 distinct wavevectors, on a superlattice that is at least 12 Å across.", "Its magnetic state has less symmetry than its space group, as has any distortion that comes with it, which can split modes, and where it makes two kinds of one named point, the softer is listed.", "The LO–TO splitting is from Born charges and ε∞ found by perturbation theory with PBEsol+U, on the crystal as relaxed in PBEsol+U, with a U of 3.5 eV on Ru, so the longitudinal modes and the highest frequency are less sure than the rest.", "The sums over the modes are given whether or not the crystal survives to each temperature, and leave out anharmonicity, thermal expansion and the spins' part.", "An instability between the calculated wavevectors could be missed, as could a weak one to a uniform strain.", "The Debye temperature is that of a Debye spectrum with the same mean frequency, and can lie far from the usual one, which rests on the sound waves.", "The dispersion's lines are in the reciprocal axes of the conventional cell, and run from Γ up to the wave that doubles the primitive cell. A point with * is interpolated, which is least sure for the lowest branches, and can make a real mode imaginary. At ζ = 0 the longitudinal modes have their shift for that direction. The moments make some equivalent directions unlike. Each line is only one of those, and its indices don't say which.", "Wavevectors q are in the reciprocal axes of the conventional cell.", "The remaining notes are on the crystal's structure and ground state.", "r²SCAN can choose the wrong magnetic order, or give one to a crystal that really has none."], "caution": "The crystal's structure or ground state is in some doubt; see the notes after the results.", "values": {"has_imaginary_modes": false, "highest_frequency_cm-1": 691, "optical_frequencies_at_gamma_cm-1": [62, 75, 81, 89, 98, 100, 109, 111, 117, 132, 134, 145, 171, 176, 189, 225, 275, 317, 337, 447, 520, 552, 565, 689], "frequencies_at_zone_boundary_cm-1": {"q = (0, 0, 1/2)": [30, 37, 48, 64, 70, 71, 98, 101, 105, 108, 122, 125, 126, 139, 142, 169, 176, 206, 224, 273, 320, 360, 452, 512, 563, 628, 687], "q = (1, 0, 1/2)": [42, 49, 53, 63, 64, 77, 80, 87, 90, 107, 127, 138, 142, 148, 150, 176, 182, 192, 226, 301, 320, 338, 459, 519, 549, 563, 689], "q = (1/2, 1/2, 1/2)": [43, 56, 57, 66, 76, 79, 85, 86, 93, 107, 119, 129, 138, 141, 161, 177, 185, 198, 228, 273, 343, 356, 444, 537, 567, 595, 686], "q = (1/2, 1/2, 0)": [47, 48, 57, 62, 70, 78, 83, 89, 92, 110, 126, 127, 137, 153, 157, 178, 178, 186, 229, 273, 337, 366, 445, 540, 554, 626, 687], "q = (1, 0, 0)": [53, 54, 55, 60, 64, 87, 90, 90, 101, 103, 120, 128, 134, 152, 174, 176, 182, 186, 225, 284, 323, 358, 461, 508, 560, 620, 688]}, "dispersion_cm-1": {"(ζ, 0, 0)": {"ζ = 0": [0, 0, 0, 62, 75, 82, 89, 98, 100, 109, 117, 132, 135, 140, 145, 171, 176, 202, 225, 282, 317, 368, 447, 520, 552, 618, 689], "ζ = 1/2*": [30, 37, 57, 62, 65, 85, 87, 94, 95, 107, 123, 126, 131, 148, 162, 176, 179, 193, 225, 283, 320, 362, 455, 510, 560, 617, 690], "ζ = 1": [53, 54, 55, 60, 64, 87, 90, 90, 101, 103, 120, 128, 134, 152, 174, 176, 182, 186, 225, 284, 323, 358, 461, 508, 560, 620, 688]}, "(0, ζ, 0)": {"ζ = 0": [0, 0, 0, 62, 75, 81, 89, 98, 103, 109, 111, 117, 132, 145, 156, 171, 177, 189, 225, 275, 337, 360, 447, 520, 565, 644, 689], "ζ = 1/2*": [41, 47, 53, 68, 73, 80, 85, 89, 100, 107, 122, 124, 137, 153, 156, 177, 182, 184, 229, 274, 344, 356, 446, 528, 575, 619, 686], "ζ = 1": [53, 54, 55, 60, 64, 87, 90, 90, 101, 103, 120, 128, 134, 152, 174, 176, 182, 186, 225, 284, 323, 358, 461, 508, 560, 620, 688]}, "(0, 0, ζ)": {"ζ = 0": [0, 0, 0, 62, 75, 86, 89, 99, 100, 109, 111, 117, 132, 135, 145, 171, 176, 213, 225, 275, 317, 378, 447, 520, 552, 619, 689], "ζ = 1/4*": [19, 24, 52, 58, 64, 76, 100, 101, 103, 106, 114, 120, 129, 139, 144, 172, 174, 208, 225, 275, 318, 369, 450, 515, 558, 623, 688], "ζ = 1/2": [30, 37, 48, 64, 70, 71, 98, 101, 105, 108, 122, 125, 126, 139, 142, 169, 176, 206, 224, 273, 320, 360, 452, 512, 563, 628, 687]}}, "density_of_states": {"bin_width_cm-1": 40, "percent_of_modes": [2, 18, 17, 16, 12, 4, 2, 1, 6, 1, 0, 4, 1, 3, 4, 2, 0, 4]}, "mean_frequency_cm-1": 222, "mean_frequency_by_element_cm-1": {"Cs": 72, "K": 132, "Ru": 199, "O": 348}, "debye_temperature_of_the_mean_frequency_K": 426, "widest_gap_cm-1": 62, "branch_groups": [{"branches": 18, "range_cm-1": [0, 213], "kinetic_energy_percent": {"Cs": 33, "K": 32, "O": 22, "Ru": 12}}, {"branches": 1, "range_cm-1": [224, 229], "kinetic_energy_percent": {"O": 90}}, {"branches": 1, "range_cm-1": [271, 301], "kinetic_energy_percent": {"O": 69, "Ru": 30}}, {"branches": 2, "range_cm-1": [317, 381], "kinetic_energy_percent": {"O": 87, "Ru": 11}}, {"branches": 1, "range_cm-1": [443, 461], "kinetic_energy_percent": {"O": 99}}, {"branches": 1, "range_cm-1": [508, 541], "kinetic_energy_percent": {"O": 99}}, {"branches": 2, "range_cm-1": [549, 644], "kinetic_energy_percent": {"O": 83, "Ru": 17}}, {"branches": 1, "range_cm-1": [683, 691], "kinetic_energy_percent": {"O": 100}}], "zero_point_energy_meV_per_atom": 41.3, "vibrational_free_energy_meV_per_atom": {"50 K": 40, "100 K": 36, "200 K": 16, "298 K": -14, "600 K": -146, "1000 K": -378}, "vibrational_entropy_J_per_K_mol_atoms": {"50 K": 5.0, "100 K": 13.0, "200 K": 24.9, "298 K": 33.2, "600 K": 49.3, "1000 K": 61.8}, "isochoric_heat_capacity_J_per_K_mol_atoms": {"50 K": 8.4, "100 K": 14.5, "200 K": 19.6, "298 K": 21.9, "600 K": 24.0, "1000 K": 24.6}, "isochoric_specific_heat_at_298_K_J_per_g_K": 0.387, "mean_on_site_force_constant_N_per_m": {"Cs": 47, "K": 46, "Ru": 392, "O": 150}, "rms_displacement_along_one_axis_at_298_K_Å": {"Cs": 0.129, "K": 0.14, "Ru": 0.1, "O": 0.135}, "rms_displacement_along_one_axis_at_0_K_Å": {"Cs": 0.045, "K": 0.062, "Ru": 0.038, "O": 0.069}, "rms_displacement_by_axis_at_298_K_Å": {"Cs": {"a": 0.125, "b": 0.129, "c": 0.135}, "K": {"a": 0.163, "b": 0.131, "c": 0.14}, "Ru": {"a": 0.103, "b": 0.093, "c": 0.113}, "O": {"a": 0.161, "b": 0.105, "c": 0.159}}}, "structure": {"cell": {"a": 10.307, "b": 6.506, "c": 6.175, "beta": 110.62}, "sites": [["Cs", "4i", 0.3856, 0, 0.1748], ["K", "4i", 0.1993, 0, 0.583], ["Ru", "2a", 0, 0, 0], ["O", "8j", 0.1115, 0.2053, 0.196]], "relaxed_in": "r²SCAN", "starting_structure": "a calculated one, made by putting other elements into a structure from the Materials Project or the Crystallography Open Database and relaxing it with the learned potential PET-OMat"}, "ground_state": {"method": "r²SCAN", "program": "dft", "energy_above_hull_meV_per_atom": 7, "magnetic_order": "antiferromagnetic", "kind_of_order_is_decided_in_this_method": false}, "notes_on_the_results": {"notes": ["The optical frequencies at Γ are without the shift of the longitudinal modes, which takes none above the highest.", "The zone's boundary is listed only where a wave doubles the cell. The softest mode there has 65% of its kinetic energy on Cs, 21% on Ru and 13% on O, and moves the atoms mostly along a.", "The forces are those of its calculated antiferromagnetic order at 0 K.", "The remaining notes are on the crystal's structure and ground state.", "The magnetic order is undecided, since the lowest states are too close to rank with confidence.", "The gap depends on the order: in r²SCAN and on the same k-points, another state, with a net moment of 2.0 μB per formula unit, has a gap that is 0.12 eV narrower.", "Without a U, the gap in r²SCAN of a compound with moments on an open d shell can be several times too narrow.", "The ground state leaves out spin–orbit coupling, which is strong on Ru, and can change or remove the moments, and with them the order and any gap."]}, "run_times": {"this_property": ["r²SCAN single point, 136 runs (spin-polarised): from 38 s (18 atoms, 192 k-points) to 4.1 min (36 atoms, 96 k-points) on 16 vCPUs, summing to 4.7 h.", "PBEsol+U single point, 4 runs (18 atoms, spin-polarised): from 17 s (18 k-points, light settings) to 19 s (24 k-points) on 4 vCPUs (Intel Xeon), summing to 73 s.", "PBEsol+U single point, 2 runs (18 atoms, spin-polarised): 22 s (108 k-points) and 57 s (144 k-points) on 16 vCPUs (Intel Xeon).", "PBEsol+U search for the lowest filling of the orbitals, 2 runs (18 atoms, 8 k-points, spin-polarised, light settings): 13 to 29 s each on 4 vCPUs (Intel Xeon).", "PBEsol+U relaxation (18 atoms, 60 k-points, spin-polarised, 7 steps): 28 s on 16 vCPUs (Intel Xeon).", "PBEsol+U single point with band energies, 2 runs (18 atoms, 108 k-points, spin-polarised): 28 s (bands at 51 k-points) and 68 s (bands at 194 k-points) on 16 vCPUs (Intel Xeon).", "PBEsol+U DFPT permittivity and Born charges with their ground state (18 atoms, 60 k-points, further k-points of its own for the field's response, spin-polarised): 77 s on 16 vCPUs (Intel Xeon).", "phonopy, phonon spectrum and thermal properties from given force constants (9 atoms): 4 s on 4 vCPUs (AMD EPYC).", "phonopy, phonon density of states from given force constants (9 atoms): 3 s on 4 vCPUs (AMD EPYC).", "phonopy, phonon dispersion from given force constants (9 atoms): 2 s on 4 vCPUs (AMD EPYC).", "Together these used 77 vCPU-hours."]}}